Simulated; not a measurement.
{"formula": "NaSmGeO4", "space_group": "Pnma", "property": "relaxed structure and formation energy", "method": {"name": "r²SCAN", "program": "our DFT code", "known_error": "On compounds of trivalent lanthanides with 4f in the core in our tests, it missed measured volumes by 1.5% and five formation enthalpies by 0.1 eV per atom on average. Its competing phases and elements may have used any of our builds. Put on one zero, their energies agreed within 0.13 meV per atom in nine of ten, but about one magnetic run in fifty ended in another state."}, "notes": ["A learned potential took the relaxation's first steps, and DFT finished it. No distortion of lower symmetry was looked for, except any that an order of spins or orbitals brings, so the crystal may be unstable against one.", "The hull is built from a list of measured and predicted phases of these elements, in the same method. Most of those were relaxed by a learned potential and then loosely by DFT, which in a few left the potential's cell as it was.", "A label such as O1 counts that element's sites, in the structure's order.", "Our list of phases has no other structure of this formula, so none was compared.", "Sm is calculated as trivalent, with its 4f electrons held in the core, so their moment and levels are left out. Its PAW file is pslibrary's, regenerated with an added f projector that was set by agreement with VASP.", "Holding 4f in the core leaves false steps in formation energy from one lanthanide to the next. In our tests against measurement, and relative to La₂O₃, the sesquioxides in plain r²SCAN are bound too weakly by 0.4 eV for each Pr, 0.25 for Nd and 0.1 for Sm, and too strongly by up to 0.1 for Tb to Er and 0.2 for Tm. Gd's and Lu's, with 4f in the valence, are 0.15 and 0.2 too weak on that scale. The steps are smaller in alloys. The energy above the hull mostly cancels these steps. A frozen 4f shell overstates the lanthanides' contraction. In our r²SCAN tests against measured cells, insulators' volumes were typically 2% too large with Pr or Nd and 1 to 2% too small with Dy to Tm, against 0.5% too large with Y, La or Lu. Sm's empty 4f level may really lie below the conduction band, and narrow the gap.", "The gap in r²SCAN is usually too narrow, unless a real 4f level lies inside it."], "values": {"formation_energy_eV_per_atom": -2.643, "energy_above_hull_meV_per_atom": 0, "band_gap_eV": 4.27, "gap_is_direct": false, "least_direct_gap_eV": 4.42, "density_g_per_cm3": 5.07, "volume_Å3_per_atom": 14.5, "magnetic_order_without_4f_moments": "none", "dimensions_of_bonding": 3, "is_polar": false, "nearest_neighbours_Å": {"Ge–O": 1.73, "Sm–O": 2.28, "Na–O": 2.4}, "neighbours": {"Na": "6 O (2 at 2.40, 2 at 2.42 and 2 at 2.52 Å) [NaO₆ octahedron, angles 70 to 110°]", "Sm": "6 O at 2.28 to 2.41 Å [SmO₆ octahedron, angles 68 to 114°]", "Ge": "4 O (1 at 1.73, 1 at 1.74 and 2 at 1.79 Å) [GeO₄ tetrahedron, angles 98 to 117°]", "O1": "1 Ge at 1.74 Å, 1 Sm at 2.28 Å and 2 Na at 2.40 Å", "O2": "1 Ge at 1.73 Å, 1 Sm at 2.35 Å and 2 Na at 2.42 Å", "O3": "1 Ge at 1.79 Å, 2 Sm at 2.32 and 2.41 Å and 1 Na at 2.52 Å"}, "shortest_distances_of_other_pairs_Å": {"Na–Ge": 3.06, "Sm–Ge": 3.16, "Na–Na": 3.29, "Na–Sm": 3.63}, "lowest_mixture_of_other_formulas": [{"formula": "Sm2GeO5", "space_group": "P2_1/c", "share_of_atoms": 0.571, "formation_energy_eV_per_atom": -3.124, "structure_is_by_analogy": true}, {"formula": "Na2GeO3", "space_group": "Cmc2_1", "share_of_atoms": 0.429, "formation_energy_eV_per_atom": -1.948, "structure_is_from": "the Materials Project"}], "energy_above_that_mixture_meV_per_atom": -23}, "measured": ["Measured on NaSmGeO4 (Pna21): density 5.13 g/cm³ (single crystal, X-ray density, X-ray diffraction).", "Measured on NaSmGeO4 (Pna21): volume 14.31 Å³/atom (diffraction)."], "structure": {"cell": {"a": 11.617, "b": 6.585, "c": 5.307}, "sites": [["Na", "4a", 0, 0, 0], ["Sm", "4c", 0.2214, 0.25, 0.5008], ["Ge", "4c", 0.4053, 0.25, 0.0615], ["O", "4c", 0.0444, 0.25, 0.3147], ["O", "4c", 0.393, 0.25, 0.7366], ["O", "8d", 0.1699, 0.5456, 0.7102]], "relaxed_in": "r²SCAN", "before_relaxation": {"source": "a calculated one from the Materials Project", "space_group": "Pnma", "cell": {"a": 11.728, "b": 6.657, "c": 5.363}, "sites": [["Na", "4a", 0, 0, 0], ["Sm", "4c", 0.2212, 0.25, 0.5001], ["Ge", "4c", 0.4045, 0.25, 0.0593], ["O", "4c", 0.0442, 0.25, 0.3191], ["O", "4c", 0.3913, 0.25, 0.7347], ["O", "8d", 0.1708, 0.5456, 0.7091]]}}, "notes_on_the_results": {"notes": ["Through its 6 O, Na shares edges with 2 Na, 2 Sm and 2 Ge, and corners with 4 Sm and 2 Ge. Through its 6 O, Sm shares edges with 2 Na and 1 Ge, and corners with 4 Na, 4 Sm (Sm–O–Sm 130°) and 4 Ge. Through its 4 O, Ge shares edges with 2 Na and 1 Sm, and corners with 2 Na and 4 Sm.", "The formation energy is relative to bcc Na, rhombohedral Sm, diamond Ge and O₂ molecules.", "The relaxed crystal is itself among the listed phases, one from the Materials Project, and the Materials Project or the COD lists a sample in its space group.", "No moments survive from a start with parallel spins.", "The band gap is indirect, from the zone-boundary point k = (0.5, 0, 0.5) to Γ. The least direct gap lies at Γ. Here k is in the reciprocal axes of the conventional cell."]}, "run_times": {"relaxation_and_ground_state": ["The learned potential PET-OMat, first guess at the structure, which DFT may not use (28 atoms): 11 s on 4 vCPUs (AMD EPYC).", "Our DFT code, r²SCAN single point, 2 runs (28 atoms): 27 s (24 k-points, spin-polarised) and 51 s (108 k-points) on 4 vCPUs (Intel Xeon).", "Our DFT code, r²SCAN relaxation (28 atoms, 24 k-points, 5 steps): 14 s on 4 vCPUs (AMD EPYC 9R45).", "Our DFT code, r²SCAN single point with band energies, 2 runs (28 atoms, 24 k-points): 9 s (bands at 29 k-points) and 14 s (bands at 64 k-points) on 16 vCPUs (AMD EPYC).", "Our DFT code, r²SCAN single point with band energies (28 atoms, 24 k-points, bands at 8 k-points): 17 s on 4 vCPUs (AMD EPYC).", "Together these used 14 vCPU-minutes."]}}